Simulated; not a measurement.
{"formula": "Tl2PtF5", "space_group": "Immm", "property": "magnetic ground state among collinear orders", "method": {"name": "r²SCAN", "program": "dft", "known_error": "On insulators without a U in our tests, it told rightly whether a magnet has a net moment or is an antiferromagnet in 124 of 135, missed measured ordered moments by 0.4 μB on average, and gave an order to 9 of 22 that really have none. Its competing phases and elements may have used any of our builds. Put on one zero, their energies agreed within 0.13 meV per atom in nine of ten, but about one magnetic run in fifty ended in another state."}, "notes": ["The moments are spins alone, and a site's is that within a sphere whose radius is about 0.4 of its atom's shortest bond.", "The ground state leaves out spin–orbit coupling, which may narrow its gap."], "caution": "Some of these results are doubtful; see the notes after them.", "structure": {"cell": {"a": 4.503, "b": 5.923, "c": 11.07}, "sites": [["Tl", "4i", 0, 0, 0.3453], ["Pt", "2a", 0, 0, 0], ["F", "2b", 0, 0.5, 0.5], ["F", "8l", 0, 0.2296, 0.1303]], "relaxed_in": "r²SCAN", "starting_structure": "a calculated one from the Alexandria database"}, "values": {"magnetic_order": "antiferromagnetic", "kind_of_order_is_decided_in_this_method": true, "net_moment_μB_per_formula_unit": 0.0, "site_moments_μB": {"Pt": [0.35, -0.35]}, "list_of_orders": [{"order": "the ground state's order (spins opposed in all of the Pt–Pt pairs at 4.48 Å and all at 5.95 Å)", "energy_meV_per_magnetic_atom": -25}, {"order": "spins opposed in all of the Pt–Pt pairs at 4.48 Å and none at 5.95 Å", "energy_meV_per_magnetic_atom": -25}, {"order": "no moments", "energy_meV_per_magnetic_atom": 0}]}, "ground_state": {"method": "r²SCAN", "program": "dft", "energy_above_hull_meV_per_atom": 99}, "notes_on_the_results": {"notes": ["By their coarse meshes of k-points, the list's energies can be several meV off.", "Spins are opposed in all of the Pt–Pt pairs at 4.50 Å and in all at 5.92 Å. The spins form alternating (110) layers, 3.6 Å apart. The pairs that F bridges at over 140° are Pt–F–Pt at 4.50 Å (180°), all opposed.", "This is the lowest state found from eight collinear starts. The list's distances and energies, per Pt, are from rougher runs with fewer k-points, on the structure relaxed from parallel spins. With the two compared states relaxed and with the full k-points, this state lies 36 meV per Pt below the state without moments. In the list, the state at 0 is a metal.", "Its bands and formation energy have no values with spin–orbit coupling, since the further runs for that didn't find the crystal's gap again, even without the coupling.", "The sizes of their spin moments in μB with the coupling, and in brackets without it, are: Pt 0.27 (0.30).", "Without a U, the gap in r²SCAN of a compound with moments on an open d shell can be several times too narrow.", "The ground state leaves out spin–orbit coupling, which is strong on Pt, and can change or remove the moments, and with them the order and any gap."]}}